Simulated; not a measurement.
{"formula": "FeTiSbO6", "space_group": "P-31c", "property": "orbital make-up of the electronic states", "method": {"name": "r²SCAN+U (U = 2.5 eV on Fe and 1.4 eV on Ti), with Löwdin's projections of the states", "program": "our DFT code", "known_error": "In our tests on eleven compounds of Cr to Ni, VASP's U, which acts on other orbitals than our DFT code's, gave the d states 1 to 9 points more of the valence edge, in one made the lowest empty state another band's, and moved the d states' centre up by up to 0.4 eV and the anion's p down by up to 0.6 in the five where those were compared, while another choice of orbitals often changes a share by 10 to 60% of itself."}, "notes": ["Our DFT code projects the states on free atoms' orbitals, made orthogonal by Löwdin's method, and our own script averages over energy, so counts and shares are approximate.", "A shell's centre is the mean energy of the middle 80% of its filled states, over all its element's atoms, and its marks are the means around their 10% and 90% points. Its count includes its share of the bonds, so a formally empty shell has one too.", "What a shell has below the lowest energy that is counted, as in the 2s bands of N, O and F, is left out, so its count can be short.", "Energies are from the valence-band top, and states are counted down to −12 eV, or −17 for Sb 5s. A shell may have gaps between its marks, so its centre is a mean and needn't be a level. Weight in a distant band can pull a mark far out, and the centre too.", "The U lowers the filled states of the shell that it acts on and raises the empty ones, so these figures depend on its size.", "The shares of the highest filled and the lowest empty state are means over any states that are degenerate with them. Those within 0.3 eV can differ, since a flatter band nearby can outweigh that state.", "The rest of the states lies in shells that aren't named, such as most elements' outer s, or in no orbital, as between the atoms. Most metals' empty p shells aren't projected on, so their neighbours' counts and shares take in part of that weight.", "These states are calculated without spin–orbit coupling, which would split Sb 5p.", "The remaining notes are on the crystal's structure and ground state.", "In our tests on oxides, the gap in r²SCAN with a U missed measured ones by 0.5 eV on average, and was about as often too wide as too narrow.", "r²SCAN+U can choose the wrong magnetic order, or give one to a crystal that really has none."], "structure": {"cell": {"a": 5.069, "c": 8.771}, "sites": [["Fe", "2b", 0, 0, 0], ["Ti", "2c", "1/3", "2/3", 0.25], ["Sb", "2d", "2/3", "1/3", 0.25], ["O", "12i", 0.003, 0.3426, 0.1297]], "relaxed_in": "r²SCAN+U (U = 2.5 eV on Fe and 1.4 eV on Ti)", "starting_structure": "a calculated one from the Alexandria database"}, "values": {"filled_shells": {"Fe 3d": {"electrons_per_atom": 5.6, "centre_eV": -5.95, "lower_mark_eV": -7.0, "upper_mark_eV": -2.1}, "Ti 3d": {"electrons_per_atom": 1.9, "centre_eV": -3.18, "lower_mark_eV": -5.5, "upper_mark_eV": -1.1}, "Sb 5s": {"electrons_per_atom": 0.7, "centre_eV": -7.96, "lower_mark_eV": -8.3, "upper_mark_eV": -5.2}, "Sb 5p": {"electrons_per_atom": 1.0, "centre_eV": -4.63, "lower_mark_eV": -6.0, "upper_mark_eV": -2.8}, "O 2p": {"electrons_per_atom": 5.0, "centre_eV": -2.47, "lower_mark_eV": -5.4, "upper_mark_eV": -0.5}}, "shares_within_0.3_eV_of_the_valence_band_top_percent": {"O 2p": 95, "Fe 3d": 3, "Ti 3d": 1, "the rest": 1}, "shares_within_0.3_eV_of_the_conduction_band_bottom_percent": {"Fe 3d": 85, "Ti 3d": 7, "O 2p": 6, "Sb 5s": 1, "the rest": 1}, "shares_of_the_highest_filled_state_percent": {"O 2p": 97, "Sb 5p": 1, "Fe 3d": 1, "the rest": 1}, "shares_of_the_lowest_empty_state_percent": {"Fe 3d": 79, "Ti 3d": 11, "O 2p": 5, "Sb 5s": 4, "the rest": 1}}, "ground_state": {"method": "r²SCAN+U", "program": "our DFT code", "energy_above_hull_meV_per_atom": 109, "magnetic_order": "antiferromagnetic"}, "notes_on_the_results": {"notes": ["The remaining notes are on the crystal's structure and ground state.", "Another structure of this formula, one from the Materials Project in space group P4_2nm, lies 102 meV per atom below the crystal."]}, "run_times": {"this_property": ["Our DFT code, r²SCAN+U single point with density of states (18 atoms, 108 k-points, 1,183-point k-mesh for the density of states, spin-polarised): 57 s on 16 vCPUs (Intel Xeon)."]}}